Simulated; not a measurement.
{"series": "The Σ83 (735)[11-2] symmetric tilt boundary in rock salt crystals", "what_changes": "the crystal", "about": "These values are gathered from the members' own records, and the series may have further members that aren't given here. A pair of members is compared in the methods that have both. The methods disagree on it if two put it in opposite orders, each by more than any stated margin, and it's otherwise too close to tell if one is within that margin. Signs are counted likewise. A percentage is null where the mean size is within the margin. Agreement between methods doesn't show that they're right.", "quantities": [{"quantity": "the boundary's energy, in J/m²", "methods_and_checks": [{"for": ["HfN", "TaC", "TiC", "TiN", "ZrN"], "about": "DFT at 0 K in the DFT code, on the lowest form that a search with potentials found, but for any that was set aside. r²SCAN relaxed it, and PBEsol and RPBE are single points, scaled to their own bulk volumes. The boundary has the crystal's own composition. The parted faces keep the boundary's repeat, with no larger reconstruction, and may keep part of the boundary. A larger repeat or a further search may find a weaker cut. Our energies of conducting compounds' boundaries have no lab check, as we found no usable measurement."}, {"for": ["MgO"], "about": "DFT at 0 K in the DFT code, on the lowest form that a search with potentials found, but for any that was set aside. r²SCAN relaxed it, and HSE06 and PBEsol are single points, scaled to their own bulk volumes. The boundary has the crystal's own composition. The parted faces keep the boundary's repeat, or a small multiple of it, with no larger reconstruction, and may keep part of the boundary. A larger repeat or a further search may find a weaker cut. Too few measurements could be compared to pass or fail our energies of oxides' boundaries. The mean error of r²SCAN was 0.83 J/m² for 2 loosely measured polycrystals, MgO and Al₂O₃ (45% of their size). Two or three ordered boundaries stood for each."}], "members": [{"member": "HfN", "r²SCAN": 1.989, "PBEsol": 2.419, "RPBE": 1.755}, {"member": "MgO", "r²SCAN": 2.6, "HSE06": 2.537, "PBEsol": 2.438}, {"member": "TaC", "r²SCAN": 2.445, "PBEsol": 2.539, "RPBE": 2.252}, {"member": "TiC", "r²SCAN": 2.83, "PBEsol": 2.625, "RPBE": 2.387}, {"member": "TiN", "r²SCAN": 2.541, "PBEsol": 2.641, "RPBE": 2.174}, {"member": "ZrN", "r²SCAN": 2.324, "PBEsol": 2.554, "RPBE": 2.089}], "agreement": {"margin": 0.02, "all methods": {"on_each_member's_sign": {"agree": 6, "disagree": 0}, "on_each_pair's_order": {"agree": 8, "disagree": 4, "too_close_to_tell": 3}}, "PBEsol against r²SCAN": {"on_each_member's_sign": {"agree": 6, "disagree": 0}, "on_each_pair's_order": {"agree": 9, "disagree": 3, "too_close_to_tell": 3}, "mean_difference": 0.0812, "mean_absolute_difference_as_percent_of_the_mean_size": 8.3, "mean_absolute_difference_in_changes_between_members_as_percent_of_their_mean_size": 84.9}, "RPBE against r²SCAN": {"on_each_member's_sign": {"agree": 5, "disagree": 0}, "on_each_pair's_order": {"agree": 9, "disagree": 1}, "mean_difference": -0.294, "mean_absolute_difference_as_percent_of_the_mean_size": 12.1, "mean_absolute_difference_in_changes_between_members_as_percent_of_their_mean_size": 33.3}}}, {"quantity": "the work of separation, in J/m²", "methods_and_checks": [{"for": ["HfN", "TaC", "TiC", "TiN", "ZrN"], "about": "DFT at 0 K in the DFT code, on the lowest form that a search with potentials found, but for any that was set aside. r²SCAN relaxed it, and PBEsol and RPBE are single points, scaled to their own bulk volumes. The boundary has the crystal's own composition. The parted faces keep the boundary's repeat, with no larger reconstruction, and may keep part of the boundary. A larger repeat or a further search may find a weaker cut. Our energies of conducting compounds' boundaries have no lab check, as we found no usable measurement."}, {"for": ["MgO"], "about": "DFT at 0 K in the DFT code, on the lowest form that a search with potentials found, but for any that was set aside. r²SCAN relaxed it, and HSE06 and PBEsol are single points, scaled to their own bulk volumes. The boundary has the crystal's own composition. The parted faces keep the boundary's repeat, or a small multiple of it, with no larger reconstruction, and may keep part of the boundary. A larger repeat or a further search may find a weaker cut. Too few measurements could be compared to pass or fail our energies of oxides' boundaries. The mean error of r²SCAN was 0.83 J/m² for 2 loosely measured polycrystals, MgO and Al₂O₃ (45% of their size). Two or three ordered boundaries stood for each."}], "members": [{"member": "HfN", "r²SCAN": 3.02, "PBEsol": 3.26, "RPBE": 2.31}, {"member": "MgO", "r²SCAN": 2.43, "HSE06": 2.2, "PBEsol": 2.28}, {"member": "TaC", "r²SCAN": 3.86, "PBEsol": 4.12, "RPBE": 3.13}, {"member": "TiC", "r²SCAN": 3.51, "PBEsol": 4.01, "RPBE": 2.86}, {"member": "TiN", "r²SCAN": 3.09, "PBEsol": 3.27, "RPBE": 2.25}, {"member": "ZrN", "r²SCAN": 2.84, "PBEsol": 3.05, "RPBE": 2.18}], "agreement": {"margin": 0.04, "all methods": {"on_each_member's_sign": {"agree": 6, "disagree": 0}, "on_each_pair's_order": {"agree": 14, "disagree": 1}}, "PBEsol against r²SCAN": {"on_each_member's_sign": {"agree": 6, "disagree": 0}, "on_each_pair's_order": {"agree": 14, "disagree": 0, "too_close_to_tell": 1}, "mean_difference": 0.207, "mean_absolute_difference_as_percent_of_the_mean_size": 8.2, "mean_absolute_difference_in_changes_between_members_as_percent_of_their_mean_size": 38.1}, "RPBE against r²SCAN": {"on_each_member's_sign": {"agree": 5, "disagree": 0}, "on_each_pair's_order": {"agree": 9, "disagree": 1}, "mean_difference": -0.718, "mean_absolute_difference_as_percent_of_the_mean_size": 22.0, "mean_absolute_difference_in_changes_between_members_as_percent_of_their_mean_size": 17.8}}}, {"quantity": "the excess volume, in Å³/Å²", "methods_and_checks": [{"for": ["HfN", "TaC", "TiC", "TiN", "ZrN"], "about": "DFT at 0 K in the DFT code, on the lowest form that a search with potentials found, but for any that was set aside. r²SCAN relaxed it, and PBEsol and RPBE are single points, scaled to their own bulk volumes. The boundary has the crystal's own composition. The parted faces keep the boundary's repeat, with no larger reconstruction, and may keep part of the boundary. A larger repeat or a further search may find a weaker cut. Our energies of conducting compounds' boundaries have no lab check, as we found no usable measurement."}, {"for": ["MgO"], "about": "DFT at 0 K in the DFT code, on the lowest form that a search with potentials found, but for any that was set aside. r²SCAN relaxed it, and HSE06 and PBEsol are single points, scaled to their own bulk volumes. The boundary has the crystal's own composition. The parted faces keep the boundary's repeat, or a small multiple of it, with no larger reconstruction, and may keep part of the boundary. A larger repeat or a further search may find a weaker cut. Too few measurements could be compared to pass or fail our energies of oxides' boundaries. The mean error of r²SCAN was 0.83 J/m² for 2 loosely measured polycrystals, MgO and Al₂O₃ (45% of their size). Two or three ordered boundaries stood for each."}], "members": [{"member": "HfN", "r²SCAN": 0.83}, {"member": "MgO", "r²SCAN": 0.59}, {"member": "TaC", "r²SCAN": 0.34}, {"member": "TiC", "r²SCAN": 0.24}, {"member": "TiN", "r²SCAN": 0.5}, {"member": "ZrN", "r²SCAN": 0.58}]}]}